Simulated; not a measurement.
{"formula": "GeSi", "crystal": "ordered SiGe", "space_group": "F-43m", "property": "how much a point defect lowers the lattice thermal conductivity", "of": {"defect": "Cr on Ge's site", "site": "4a (0, 0, 0)", "charge": -1, "unpaired_electrons": 3, "guest's_distance_from_that_site_in_r²SCAN_Å": 0.12, "masses_amu": {"Cr": 52.0, "Ge": 72.6}, "1e20_per_cm3_as_percent_of_the_atoms": 0.21}, "series": ["Defects on Ge's site in ordered SiGe, at a charge of −1, as scatterers of heat", "Cr on Ge's site in ordered SiGe, at each charge, as a scatterer of heat", "Cr on Ge's site in different crystals, at a charge of −1, as a scatterer of heat"], "method": {"programs": "VASP 6.6.1 for the forces, phono3py 4.13 for three-phonon scattering and the Boltzmann equation, FourPhonon 1.3 for four-phonon scattering, and our own scripts for the sum over the three lowest branches, isotope scattering (by Tamura's formula), relaxations, force constants and T-matrix", "steps": ["The defect's spin and starting structure were taken from a separate search of ours in VASP, among several structures. By that search's energies in r²SCAN, set against HSE06's band edges, this is its stable charge for Fermi levels from 0.77 to 1.09 eV above the valence-band top, in a gap of 1.09 eV.", "It was relaxed in r²SCAN in supercells of 64 and 216 sites, and from r²SCAN's structure in HSE06 and in PBEsol in 64, each at that method's own lattice constants, in a uniform background charge, with its spin held. Since one k-point can distort a defect in the small supercell, r²SCAN relaxed it there with 4 symmetric ones, and the force that one alone then leaves was taken out of the other two methods' relaxations. Its distances and stretching constants are given for the large supercell in r²SCAN, and for the small one in the other two. ", "In each of those, force constants were calculated for the guest and its first neighbours, and for any far-moved or spin-bearing atoms and their neighbours, by moves of ±0.02 Å, with symmetry used for equivalent atoms. In r²SCAN's small supercell that was done for the nearest 17 atoms, out to about the second neighbours, and every method takes the outer ones' part from there. HSE06 and PBEsol take the change from the small supercell to the large one from r²SCAN. Further out, to about 11 Å, the change in the force constants comes from the defect's strain and the pure crystal's third-order constants.", "Each phonon's rate of scattering is the T-matrix's, which holds to all orders for one defect in an endless crystal (after Mingo and others, 2010). It's averaged over the defect's orientations, multiplied by the concentration, and added to the phonon's other rates. A rate that is given for a frequency is a weighted mean over the phonons within about 12% of it, each scaled to it as the fourth power (or within about 20% and as the square, for the pure crystal's). So near a sharp resonance it can be far from the rate at that very frequency. Mass and bonds interfere, so their separate parts don't add up to the whole. A resonance here is a frequency at which one scattering channel's phase shift rises through an odd multiple of π/2, where that channel scatters as strongly as it can. It may be sharp or very broad, and is counted only if the shift goes on by at least 0.1π before it falls back. The shifts are found with the crystal's spectrum smoothed over about 0.2% of its highest frequency, so a resonance that needs a sharper feature of that spectrum, such as a flat band's edge, isn't counted. In 200 tests on coarser grids of frequencies and wavevectors, 96% gave the same result within 3%. In the others the lowest resonance moved by up to 60%, or was found on only one grid.", "The pure crystal was relaxed in each method, at 0 K and with no thermal expansion. HSE06's was relaxed in r²SCAN with the hybrid's change in the forces and stress added, as found in a supercell of 64 atoms.", "Its harmonic force constants come from moving each atom by ±0.02 Å, in r²SCAN in a supercell of 216 atoms. HSE06's and PBEsol's are those, plus the method's own difference from r²SCAN in 64 atoms. Each supercell has one k-point, away from Γ, and a cutoff of 420 eV. The host's Ge has its d shell in the PAW core. The dipoles' long-range part has VASP's Born charges in PBEsol, and the electronic permittivity in r²SCAN from our DFT code.", "Its third- and fourth-order constants were fitted to the forces in small, randomly shaken supercells, in r²SCAN and in PBEsol. HSE06 has no fit of its own. It takes r²SCAN's, with the third order multiplied by 1.01, the ratio of the two methods' cubic forces in one shaken supercell.", "The conductivity is the lattice's alone, with three-phonon, four-phonon and natural isotope scattering, and is a mean over directions unless one is named. Relaxation times were summed over a mesh of 29,791 wavevectors, except in the three lowest branches, which our own script summed over 6,000 distinct ones that crowd towards Γ. There the three- and four-phonon rates are interpolated, with the three-phonon ones near Γ calculated on meshes two and four times as fine. For longer waves than were calculated, both are taken to fall as the square of the frequency. What the full solution of the Boltzmann equation adds to the relaxation times' result was taken from a mesh of 9,261 wavevectors, and the tunnelling between branches was added."], "known_error": "This method missed our pass mark against measurements at 300 K. For 11 impurities that give few free carriers, r²SCAN's added thermal resistivity is typically off by a factor of 1.6, either way, where the mark was 1.5. The worst three are off by 2.5 to 3, and the conductivity itself typically by 22%. Of 21 pairs of their samples that differ clearly, 15 are in the right order. A twelfth impurity gave no result. It's much worse for dopants that give free carriers. For five in Si, 3C-SiC and GaN, the measured added resistivity is typically four times r²SCAN's, and can be far more, probably because the carriers' own scattering is left out. So these values aren't those of a crystal with that many free carriers. The change in the force constants is cut off beyond the nearest atoms, in every method alike. Against r²SCAN's own forces for a frozen sound wave, on ten dopants, that put the bonds' part of the scattering off by about 10% in the middle of the acoustic band, and by a typical factor of 1.5 (2.7 at worst) at the lowest frequencies tested, either way. Against published calculations of 12 defects, r²SCAN's added resistivity is within 40% for nine. For three shallow dopants it's about two to four times smaller than theirs, which we haven't explained."}, "results": {"r²SCAN": {"mean_conductivity_at_300_K_without_free_carriers_W_per_m_K": {"pure": 128, "1e17 per cm³": 124, "1e18 per cm³": 110, "1e19 per cm³": 73.0, "1e20 per cm³": 27.8, "1e21 per cm³": 7.59}, "defects_per_cm3_that_lower_it_by": {"a tenth": 6e+17, "half": 1.5e+19}, "with_1e20_defects_per_cm3": {"fall_at_300_K_percent": 78, "added_thermal_resistivity_at_300_K_m_K_per_kW": 28, "conductivity_at_300_K_with_part_of_the_scattering_W_per_m_K": {"the change of mass alone": 114, "the change of the bonds alone": 27.6}, "other_conductivities_W_per_m_K": {"at 200 K": {"pure": 194, "with_defects": 33.8}, "at 400 K": {"pure": 95.0, "with_defects": 24.3}, "at 600 K": {"pure": 61.1, "with_defects": 19.7}, "with boundaries that limit free paths to 20 nm, at 300 K": {"pure": 10.5, "with_defects": 7.53}, "with boundaries that limit free paths to 100 nm, at 300 K": {"pure": 29.5, "with_defects": 14.3}, "with boundaries that limit free paths to 1000 nm, at 300 K": {"pure": 73.1, "with_defects": 20.0}}, "below_which_half_of_the_heat_is_carried_by_relaxation_times_at_300_K": {"frequency_THz": {"pure": 2.1}, "free_path_nm": {"pure": 780}}, "mean_scattering_rates_of_phonons_at_300_K_per_ns": {"0.5 THz": {"by_the_defects": 2.1, "by_their_mass_alone": 0.00078, "by_their_bonds_alone": 2.1, "in_the_pure_crystal": 0.74}, "1 THz": {"by_the_defects": 570, "by_their_mass_alone": 0.013, "by_their_bonds_alone": 770, "in_the_pure_crystal": 1.9}, "1.5 THz": {"by_the_defects": 100, "by_their_mass_alone": 0.073, "by_their_bonds_alone": 78, "in_the_pure_crystal": 2.6}, "2 THz": {"by_the_defects": 48, "by_their_mass_alone": 0.29, "by_their_bonds_alone": 43, "in_the_pure_crystal": 4.0}, "3 THz": {"by_the_defects": 95, "by_their_mass_alone": 3.7, "by_their_bonds_alone": 100, "in_the_pure_crystal": 22}, "4 THz": {"by_the_defects": 75, "by_their_mass_alone": 10, "by_their_bonds_alone": 78, "in_the_pure_crystal": 33}}}, "lowest_resonance": {"frequency_THz": 1.1}, "the_guest's_neighbours": [{"to": "3 Si", "distance_Å": 2.4, "stretching_constant_eV_per_Å2": 7.4}, {"to": "1 Si", "distance_Å": 2.41, "stretching_constant_eV_per_Å2": 8.0}], "Ge's_neighbours_in_the_pure_crystal": [{"to": "4 Si", "distance_Å": 2.4, "stretching_constant_eV_per_Å2": 7.3}], "principal_stiffnesses_against_moving_that_atom_alone_eV_per_Å2": {"Cr": [9.7, 9.7, 13.4], "Ge in the pure crystal": [12.7, 12.7, 12.7]}}, "HSE06": {"no_result": "By the symmetry of its structure in HSE06, some of the guest's principal stiffnesses should be equal, but they came out 35% apart. So the force constants that HSE06 takes from r²SCAN don't fit that structure, and no values are given."}, "PBEsol": {"mean_conductivity_at_300_K_without_free_carriers_W_per_m_K": {"pure": 107, "1e17 per cm³": 105, "1e18 per cm³": 94.0, "1e19 per cm³": 63.8, "1e20 per cm³": 25.7, "1e21 per cm³": 7.58}, "defects_per_cm3_that_lower_it_by": {"a tenth": 7.1e+17, "half": 1.8e+19}, "with_1e20_defects_per_cm3": {"fall_at_300_K_percent": 76, "added_thermal_resistivity_at_300_K_m_K_per_kW": 30, "conductivity_at_300_K_with_part_of_the_scattering_W_per_m_K": {"the change of mass alone": 97.3, "the change of the bonds alone": 25.7}, "other_conductivities_W_per_m_K": {"at 200 K": {"pure": 168, "with_defects": 31.8}, "at 400 K": {"pure": 77.5, "with_defects": 22.1}, "at 600 K": {"pure": 48.1, "with_defects": 17.4}, "with boundaries that limit free paths to 20 nm, at 300 K": {"pure": 9.7, "with_defects": 6.91}, "with boundaries that limit free paths to 100 nm, at 300 K": {"pure": 26.1, "with_defects": 12.9}, "with boundaries that limit free paths to 1000 nm, at 300 K": {"pure": 61.0, "with_defects": 18.3}}, "below_which_half_of_the_heat_is_carried_by_relaxation_times_at_300_K": {"frequency_THz": {"pure": 1.9}, "free_path_nm": {"pure": 840}}, "mean_scattering_rates_of_phonons_at_300_K_per_ns": {"0.5 THz": {"by_the_defects": 3.1, "by_their_mass_alone": 0.00097, "by_their_bonds_alone": 3.2, "in_the_pure_crystal": 0.9}, "1 THz": {"by_the_defects": 910, "by_their_mass_alone": 0.016, "by_their_bonds_alone": 820, "in_the_pure_crystal": 2.1}, "1.5 THz": {"by_the_defects": 58, "by_their_mass_alone": 0.097, "by_their_bonds_alone": 48, "in_the_pure_crystal": 2.7}, "2 THz": {"by_the_defects": 52, "by_their_mass_alone": 0.48, "by_their_bonds_alone": 58, "in_the_pure_crystal": 7.5}, "3 THz": {"by_the_defects": 82, "by_their_mass_alone": 7.0, "by_their_bonds_alone": 83, "in_the_pure_crystal": 34}, "4 THz": {"by_the_defects": 75, "by_their_mass_alone": 12, "by_their_bonds_alone": 76, "in_the_pure_crystal": 35}}}, "lowest_resonance": {"frequency_THz": 0.97}, "the_guest's_neighbours": [{"to": "1 Si", "distance_Å": 2.36, "stretching_constant_eV_per_Å2": 8.5}, {"to": "3 Si", "distance_Å": 2.36, "stretching_constant_eV_per_Å2": 7.6}], "Ge's_neighbours_in_the_pure_crystal": [{"to": "4 Si", "distance_Å": 2.41, "stretching_constant_eV_per_Å2": 7.2}], "principal_stiffnesses_against_moving_that_atom_alone_eV_per_Å2": {"Cr": [10.4, 10.4, 12.9], "Ge in the pure crystal": [12.0, 12.0, 12.0]}}}, "agreement": "At 300 K, 1e20 of these defects per cm³ lower the mean conductivity by 78% in r²SCAN and 76% in PBEsol. So the methods agree closely on the added resistivity, whose largest value is 1.05 times the smallest. Beside that of the Ge that it replaces, the guest's mean stiffness is 14% lower in r²SCAN and 6% lower in PBEsol. In r²SCAN and PBEsol the change of the bonds alone scatters more than that of mass. The lowest resonance is at 1.1 THz in r²SCAN and 0.97 THz in PBEsol.", "structure": {"host": {"cell_in_Å": {"r²SCAN": {"a": 5.553}, "HSE06": {"a": 5.546}, "PBEsol": {"a": 5.56}}, "sites_in_r²SCAN": [["Ge", "4a", 0.0, 0.0, 0.0], ["Si", "4c", 0.25, 0.25, 0.25]], "starting_structure": "a calculated one from the Materials Project"}, "the_guest's_place_in_r²SCAN_as_fractions_of_the_cell": [0.988, 0.988, 0.012], "nearby_atoms_in_r²SCAN_in_Å_from_the_guest_with_x_along_a_and_y_in_the_plane_of_a_and_b": [["Cr", 0.0, 0.0, 0.0], ["Si", 1.46, 1.46, 1.23], ["Si", -1.23, 1.46, -1.46], ["Si", 1.46, -1.23, -1.46], ["Si", -1.39, -1.39, 1.39], ["Ge", -2.74, -2.74, -0.04], ["Ge", 0.04, -2.74, 2.74], ["Ge", -2.74, 0.04, 2.74], ["Ge", -2.68, 0.08, -2.82], ["Ge", 2.82, 0.08, 2.68], ["Ge", 2.82, -2.68, -0.08], ["Ge", 0.08, -2.68, -2.82], ["Ge", -2.68, 2.82, -0.08], ["Ge", 0.08, 2.82, 2.68], ["Ge", 2.87, 2.87, -0.07], ["Ge", 0.07, 2.87, -2.87], ["Ge", 2.87, 0.07, -2.87]]}, "notes": {"on all the methods": ["These values are for this defect alone, spread at random, with no clusters or precipitates. The higher concentrations may be far more than the crystal can dissolve.", "A charged defect comes with free carriers or with other defects that balance its charge, and their own scattering is left out, as is any heat that carriers conduct. For a shallow dopant, the free carriers can scatter more than the dopant does.", "Scattering by the defect's spin, or by its hopping between equivalent distortions, is left out.", "Spin–orbit coupling is left out.", "In r²SCAN, the added resistivity at 1e20 per cm³ changes by 1.3% without the finest mesh of wavevectors, by relaxation times, and by 7.7% if the second neighbours' own force constants come from the strain alone.", "The real material's atoms are disordered, which scatters phonons strongly. This ordered model conducts much better, so a defect lowers its conductivity by a larger share.", "The pure crystal's own force constants and scattering rates were calculated once beforehand, in 105 core-hours, which the runs below leave out.", "VASP prints its BRMIX warning once in a charged cell's first, rough run, since that starts from neutral atoms' density. That one is harmless."]}, "run_times": ["r²SCAN relaxation in VASP, 3 runs (64 to 216 atoms): 1,004 to 3,067 s each on 32 vCPUs (Intel Xeon).", "r²SCAN relaxation in VASP (64 atoms): 169 s on 16 vCPUs (AMD EPYC).", "r²SCAN force constants in VASP, 2 runs (64 atoms): 468 to 1,403 s each on 16 vCPUs (AMD EPYC).", "the change in the force constants, and the supercell's stability, 4 runs: 1 to 2 s each on 4 vCPUs (AMD EPYC, Intel Xeon).", "r²SCAN force constants in VASP, 3 runs (216 atoms): 2,760 to 7,849 s each on 32 vCPUs (AMD EPYC, Intel Xeon).", "the T-matrix, and the Boltzmann equation in phono3py, 3 runs: 247 to 464 s each on 16 vCPUs (AMD EPYC).", "the scattering's phase shifts, for any resonances, 3 runs: 94 to 117 s each on 16 vCPUs (AMD EPYC).", "HSE06 relaxation in VASP (64 atoms): 1,472 s on 16 vCPUs (Intel Xeon).", "HSE06 single point, with the orbitals' phases, in VASP (64 atoms): 459 s on 16 vCPUs (Intel Xeon).", "HSE06 force constants in VASP, 3 runs (64 atoms): 1,074 to 1,763 s each on 16 vCPUs (AMD EPYC, Intel Xeon).", "PBEsol relaxation in VASP (64 atoms): 192 s on 16 vCPUs (AMD EPYC).", "PBEsol force constants in VASP (64 atoms): 633 s on 16 vCPUs (AMD EPYC)."]}